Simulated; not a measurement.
{"formula": "SmSbTe", "space_group": "P4/nmm", "property": "Seebeck coefficient against doping and temperature", "of": {"carriers": "holes"}, "method": {"name": "Boltzmann equation at a constant relaxation time, on HSE06's bands without spin–orbit coupling, as our own script fitted them to its levels and r²SCAN's", "program": "Our DFT code and BoltzTraP2 26.3.1", "known_error": "In our tests on five undoped semimetals at 300 K, it had the wrong sign in two, and missed the measured coefficients by 8 to 79 μV/K, while it gave another, Fe₂VAl, a false gap of about 1 eV. In later tests with our DFT code on ScAs and WSi₂, whose bands overlap by over 1 eV, it had the right signs, and missed their small coefficients by up to 7 μV/K. Our only test on a doped crystal whose bands overlap by over 0.1 eV in r²SCAN was Cu₃SbSe₄, which is really a semiconductor, and there it missed measured coefficients by up to 370 μV/K. Those tests were with spin–orbit coupling."}, "notes": ["BoltzTraP2 interpolated the bands from 640 k-points that symmetry leaves distinct, and misses further points near the edges by about 28 meV.", "Each mass is that of one parabolic band with as many holes and the same conductivity or Seebeck coefficient. Those are of the holes alone, and count the undoped crystal's own among them.", "While one sign of carrier conducts, the coefficient depends on how the relaxation time changes with energy, and not on its length. The second set of values has scattering in proportion to the density of states, which in doped crystals missed measurements by more, nearly always falling short, and sometimes had the wrong sign. Among undoped semimetals it had the measured sign in CoSi, NbP, NbAs, TaAs and ScAs, but on r²SCAN's bands not in Fe₂VAl.", "Doping only moves the Fermi level in the static crystal's bands, which is crude at 10²¹ per cm³. Phonon drag and polarons are left out, and whether the crystal can be so doped or so heated isn't calculated.", "The remaining notes are on the crystal's structure and ground state.", "Sm is calculated as trivalent, with its 4f electrons held in the core, so their moment and levels are left out. Its PAW file is pslibrary's, regenerated with an added f projector that was set by agreement with VASP.", "Sm's empty 4f level may really lie below the conduction band, and narrow the gap.", "The ground state's values with spin–orbit coupling are our DFT code's without it, plus the changes that VASP finds in r²SCAN, since our DFT code can't add it with our PAW files that hold 4f electrons in the core."], "caution": "Some of these results are doubtful; see the notes after them.", "structure": {"origin_choice": 2, "cell": {"a": 4.285, "c": 9.423}, "sites": [["Sm", "2c", 0.25, 0.25, 0.2758], ["Sb", "2a", 0.75, 0.25, 0], ["Te", "2c", 0.25, 0.25, 0.6234]], "relaxed_in": "r²SCAN+rVV10", "starting_structure": "a calculated one from the Materials Project"}, "values": {"seebeck_coefficient_microvolt_per_K": null}, "ground_state": {"method": "r²SCAN+rVV10", "program": "our DFT code", "energy_above_hull_meV_per_atom": 0, "magnetic_order_without_4f_moments": "none"}, "notes_on_the_results": {"notes": ["The interpolation misses further points near the edges by about 28 meV, which is more than our check allows. So the figures are only a guide, and aren't counted as this crystal's values.", "The bands are r²SCAN's, corrected by a fit to HSE06's own levels at 79 k-points. Near the edges the fit misses a point that is left out of it by about 10 meV, on average.", "The bands have an overlap of 0.34 eV, against an overlap of 0.26 eV in r²SCAN. A narrow gap or an overlap can change much with the method, and these results with it. The 4f electrons of Sm are held in the core. That leaves out their moments, which would scatter the carriers, and their levels, which may lie in the gap and trap them.", "Within 0.3 eV of their top, the valence bands have maxima at a point near k = (0.3, 0.12, 0.5) (8 valleys), at a point near k = (0.42, 0, 0.5) (4 valleys, 0.05 eV lower), at a point near k = (0.38, 0.06, 0.5) (8 valleys, 0.06 eV lower), at a point near k = (0.25, 0.05, 0.15) (16 valleys, 0.14 eV lower) and further off at other points. Here k is in the reciprocal axes of the conventional cell. Valleys with a barrier of under 15 meV between them count as one.", "These bands leave out spin–orbit coupling, which our DFT code can't give with the PAW files that we made to hold 4f in the core. It would change the coefficient wherever it splits or moves a band's edge. In VASP's r²SCAN, the bands have an overlap of 0.31 eV with it, and an overlap of 0.34 eV without.", "If the real crystal has a gap, even HSE06 may leave it too narrow or closed, since the structure was relaxed without one, which can move the bonds that set it.", "The undoped crystal's own electrons and holes change the coefficient by 10 μV/K or more up to 10²¹ per cm³ at 300 K, up to 10²¹ at 600 K and up to 10²¹ at 900 K, and the second set's often at heavier doping and lower temperature too. Those values, of which some even have their sign reversed, hang on the overlap, and on giving electrons and holes the same relaxation time.", "The undoped values hang on the overlap, and the coefficient above all on the assumption that electrons and holes have the same relaxation time. At 300 and 600 K the two sets disagree even in its sign, so the bands alone don't settle it.", "The values without an axis are for grains of all orientations side by side. It can conduct under 5% as well along c as it does at best, so the coefficient there is of little use, and a few carriers of the other sign can set it.", "The highest power factor is sought among the dopings of 10¹⁷ to 10²¹ per cm³ that give the coefficient the carriers' own sign, and leave the Fermi level within 0.5 eV of the overlap. At 900 K it is still rising at one of those limits. At 300, 600 and 900 K its coefficient is under 100 μV/K in size, so the carriers' own conduction of heat would leave a poor thermoelectric."]}, "run_times": {"this_property": ["Our DFT code, r²SCAN single point, 2 runs (6 atoms): 7 s (64 k-points) and 23 s (216 k-points) on 4 vCPUs (Intel Xeon).", "Our DFT code, r²SCAN single point with band energies, 8 runs (6 atoms): from 10 s (100 k-points, bands at 12 k-points) to 42 s (100 k-points, bands at 129 k-points) on 4 vCPUs (Intel Xeon), summing to 2.7 min.", "Our DFT code, r²SCAN single point with band energies, 3 runs (6 atoms): from 7 s (100 k-points, bands at 259 k-points) to 11 s (128 k-points, bands at 417 k-points) on 16 vCPUs (AMD EPYC), summing to 26 s.", "Gaussian-process model of a hybrid's correction to the bands, 4 runs: 2 to 3 s each on 4 vCPUs (AMD EPYC), summing to 9 s.", "Our DFT code, HSE06 single point with band energies, 3 runs (6 atoms, 75 k-points, light settings): from 1.9 min (bands at 20 k-points) to 3.3 min (bands at 27 k-points) on 16 vCPUs (AMD EPYC), summing to 7.4 min.", "BoltzTraP2, band interpolation and Boltzmann transport (6 atoms, 6 bands, 640 irreducible k-points): 17 s on 4 vCPUs (AMD EPYC).", "BoltzTraP2, band interpolation and search for valleys (6 atoms, 6 bands, 640 irreducible k-points): 15 s on 4 vCPUs (AMD EPYC).", "Together these used 2.3 vCPU-hours."]}}